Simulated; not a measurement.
{"formula": "Ta6C3N", "space_group": "R3", "property": "surface energy and work function", "of": {"face": "(0 1 -1 2)", "terminations": ["2 Ta, with 2 C at 0.58 Å beneath it as cut", "2 Ta, with CN at 0.58 Å beneath it as cut"]}, "method": {"name": "r²SCAN on a slab", "program": "dft", "known_error": "In our r²SCAN tests, work functions were 0.2 eV too low on average and up to 0.7 (37 faces of 16 crystals), and five elements' mean surface energies within 21% of measurement; compounds' are untested."}, "notes": ["The surface stress is rough: in our test on one face of a metal, it went from 0.8 to 1.9 N/m with the mesh and the thickness.", "The cut breaks 43.9 Ta–Ta (3.06 to 3.17 Å), 9.4 Ta–C (2.15 to 2.16 Å) and 3.1 Ta–N (2.14 Å) bonds per nm², for the two new faces together.", "The slab's two sides differ, so its energy and stress are their means, and any pair of numbers is in the order of the terminations.", "The slab is bare and stoichiometric. A learned potential (PET-OMat) chose its cut and starting positions, from which r²SCAN relaxed it, with its middle held. A reconstruction may have been missed, and no other thickness was tried.", "The values leave out spin–orbit coupling."], "values": {"mean_surface_energy_J_per_m2": 2.61, "work_function_eV": [3.67, 3.62], "mean_tensile_surface_stress_averaged_over_directions_N_per_m": 2.4, "outer_atoms_move_out_from_slab_middle_A": [{"Ta": -0.21}, {"Ta": -0.21}]}, "structure": {"cell": {"a": 5.401, "c": 15.026}, "sites": [["Ta", "9b", 0, 0.3268, 0], ["Ta", "9b", 0.0081, 0.6688, 0.1668], ["C", "3a", 0, 0, 0.0898], ["C", "3a", 0, 0, 0.4104], ["C", "3a", 0, 0, 0.9098], ["N", "3a", 0, 0, 0.5913]], "relaxed_in": "r²SCAN", "starting_structure": "a calculated one from the Alexandria database", "slab": {"atoms": 30, "thickness_A": 11.9, "surface_cell": {"a": 5.4, "b": 5.9, "gamma": 90.0}}}, "ground_state": {"method": "r²SCAN", "program": "dft", "energy_above_hull_meV_per_atom": 74, "magnetic_order": "none"}, "run_times": {"this_property": ["The learned potential PET-OMat, first guess at the structure, which DFT may not use (10 atoms): 8 s on 4 vCPUs (AMD EPYC).", "The learned potential PET-OMat, screening and relaxations of candidate slabs, 3 runs (at most 112 atoms): from 44 s (1 face) to 6.2 min (14 faces) on 16 vCPUs (AMD EPYC), summing to 8.2 min.", "r²SCAN relaxation in a fixed cell, 5 runs (cell with vacuum): from 17 s (30 atoms, 49 k-points, 5 steps) to 6.2 min (70 atoms, 21 k-points, 7 steps) on 16 vCPUs, summing to 13 min.", "r²SCAN single point, 9 runs: from 21 s (30 atoms, 100 k-points, cell with vacuum) to 2.1 min (60 atoms, 60 k-points, cell with vacuum) on 16 vCPUs, summing to 12 min.", "Together these used 9.0 vCPU-hours.", "These runs were for 5 cuts of its faces together."]}}